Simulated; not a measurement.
{"material": "amorphous SiO₂/largely crystalline HfO₂ with an oxide layer of Be, at 10.9×10¹⁴ cations/cm²", "family": "thinner and thicker dipole layers between amorphous silica and largely crystalline hafnia", "design": {"dopant": "Be", "codopant": null, "share": 50, "cations": 12}, "added_cations_1e14_per_cm2": {"Be": 10.88}, "method": "Learned potentials made this structure. NEP89 quenched the two films, and PET-MAD relaxed them, and then, with every mass set to 25 u, melted the middle of the stack at 5000 K, held it at 3200 K for 4.5 ps, cooled it to 1400 K in 9 ps and then to 100 K, and relaxed it. r²SCAN at 500 eV (PAW, Γ point, dipole correction) then relaxed it for up to 12 steps, towards 0.12 eV/Å. Atoms tagged 0 stayed where the potentials put them, and those tagged 2 moved as one body. The undoped stacks' and crystalline oxides' values were calculated beforehand in the DFT code, with the same PAW files. A threshold shift is the vacuum step of a blank, which is the same stack with a layer of HfO₂, less this stack's. The blank's layer has as many cations as this one. What HSE06 adds to the blank is taken from a blank with eight. No cell was tested for whether bonds still join the silica to the hafnia.", "check_against_measurements": "At this dose the method failed its check. With La, Al and Y, mean shifts from the blank were 0.37 V off, where predicting no shift gives 0.29, though the three came out in the measured order. From the stack with no layer, which wasn't the check's zero, they were 0.20 V off. The measured values were interpolated or scaled from other doses, and the other elements and quantities are unchecked at this one. No measured shift was compared for Be.", "limits": "There is no silicon channel, gate metal or fixed charge, and the layer was put at the interface by hand. The potentials have no explicit long-range electrostatics. PET-MAD's energies favour large dipoles more than r²SCAN's do, so it probably exaggerates differences between layers. The slab's free faces can set its gap. The melt's height is fixed by an assumed volume for each oxide, which the added thickness mostly repeats.", "note": "This is one small glass. Its step scatters from glass to glass by 0.6 to 1.2 V, depending on the layer, so only the mean of many is a prediction. A state's shares are as the DFT code divides it among the atoms, and another division would give other shares.", "zero_of_the_shifts": "The blank only adds HfO₂ to HfO₂, which should shift nothing, yet its vacuum step lies 0.41 ± 0.05 V from that of the stack with no layer, for an unknown cause. So the zero of these shifts is unsure by about that much, and those from the blank were mostly more negative than the measured ones. This layer's mean shift is negative from the blank and positive from the stack with no layer, so the calculation doesn't show which way it moves a threshold.", "threshold_shift_of_all_cells_V": {"mean": -0.054, "standard_error": 0.084, "cells": 128, "mean_from_the_stack_with_no_layer": 0.356}, "r2SCAN": {"vacuum_step_hafnia_less_silica_eV": -1.306, "slab_gap_eV": 4.064, "highest_filled_state_shares": {"O": 0.96, "Si": 0.0, "Hf": 0.04, "Be": 0.0}, "lowest_empty_state_shares": {"O": 0.43, "Si": 0.01, "Hf": 0.55, "Be": 0.02}, "threshold_shift_V": -1.016, "largest_force_left_eV_per_angstrom": 0.065, "dopants": {"Be": {"effective_coordination_number": 3.46, "oxygen_bond_angstrom": 1.618, "share_of_its_oxygens_on_Si": 0.41, "share_of_its_oxygens_on_Hf": 0.72}}, "Si_O_Si_bridges": 41, "oxygens_on_one_Si": 14, "O_O_bonds": 0}, "structure_from_the_learned_potentials": {"cell_angstrom": [10.5, 10.5, 28.0], "elements": "O O O O O Si Si O Si Si Si Si O O O O O O Si O O O Si O Si Si O Si Si O O O O O O Si O O O O Si O O O O Si Si Si O O O Si Si Si O O O O O O O Si O O O Si O O Si Si O O Hf Hf O Hf Hf O Hf O O O O O Hf O O O O Hf O O Hf Hf Hf Hf Hf O Hf O O Hf Hf O O O O O O O O Hf O O Hf O Hf O O O O O Hf O O Hf O O O O O Hf O O O O Hf O Hf O O O Hf O Be O O O Be O O O O Be O Be O Be Be Be Be Be O Be O Be Be O", "tags": "111000101010110100111100010011000101110011101011010100111101110001110000212121122211121111122121111122212111222222222221211111122122211121121222111111111111111111111111", "positions_angstrom": [[7.088, 0.705, 9.144], [1.008, 7.946, 9.416], [6.156, 2.691, 14.721], [3.056, 2.138, 5.217], [9.836, 2.84, 7.51], [6.588, 8.017, 8.467], [7.71, 6.972, 10.989], [6.633, 6.939, 7.263], [2.609, 8.23, 9.22], [5.746, 5.693, 6.775], [4.756, 6.602, 15.389], [9.728, 3.36, 5.956], [9.084, 10.122, 10.444], [9.729, 9.316, 15.827], [7.892, 8.933, 8.312], [2.468, 0.814, 11.436], [4.562, 0.267, 6.384], [6.863, 2.815, 7.45], [3.417, 8.134, 12.303], [4.519, 1.788, 12.854], [5.975, 6.368, 14.323], [6.577, 7.221, 9.861], [1.737, 2.535, 6.051], [1.404, 1.349, 7.127], [3.181, 6.99, 6.63], [0.255, 6.536, 9.783], [0.522, 5.616, 8.459], [4.098, 9.515, 7.251], [8.948, 0.551, 11.754], [4.259, 9.57, 12.809], [2.936, 9.624, 8.403], [5.341, 8.984, 8.14], [10.031, 4.957, 6.081], [7.532, 1.401, 11.588], [1.696, 6.51, 6.229], [1.159, 1.771, 11.135], [3.221, 8.368, 10.708], [1.855, 5.06, 13.372], [3.284, 7.019, 8.265], [5.412, 4.876, 8.136], [3.988, 0.548, 11.986], [0.66, 1.644, 9.596], [4.763, 5.63, 16.694], [1.871, 3.975, 6.819], [2.174, 8.196, 13.281], [6.883, 3.196, 5.855], [0.853, 4.681, 12.136], [4.729, 2.986, 13.936], [3.531, 8.483, 6.128], [1.481, 3.294, 11.514], [0.426, 2.668, 5.095], [7.968, 8.815, 13.391], [5.512, 3.273, 8.25], [0.095, 1.511, 8.083], [9.183, 6.761, 10.278], [7.23, 5.737, 11.973], [1.053, 5.84, 10.999], [7.573, 8.328, 11.9], [6.562, 4.777, 5.726], [5.076, 0.476, 10.783], [9.037, 10.08, 13.114], [8.385, 10.276, 8.984], [9.449, 0.382, 7.985], [4.343, 6.039, 6.05], [8.344, 2.953, 5.248], [6.349, 1.39, 10.388], [5.746, 2.798, 9.806], [4.267, 6.724, 12.41], [0.892, 5.282, 6.921], [4.426, 1.811, 6.008], [4.299, 2.592, 7.431], [5.72, 2.302, 5.16], [7.374, 1.817, 22.475], [0.414, 0.687, 18.634], [2.122, 0.673, 22.894], [0.684, 4.884, 17.864], [3.874, 1.824, 22.474], [7.202, 4.613, 17.193], [10.379, 0.436, 14.953], [2.119, 5.927, 22.902], [0.371, 3.077, 20.896], [9.122, 8.366, 22.844], [6.007, 7.054, 18.354], [10.315, 1.375, 12.012], [3.89, 1.517, 18.978], [5.626, 0.673, 22.898], [3.701, 10.331, 17.771], [3.478, 7.749, 18.036], [2.07, 1.15, 19.575], [5.246, 8.79, 17.685], [10.407, 7.021, 18.095], [0.369, 5.602, 21.088], [3.869, 7.077, 22.472], [6.842, 0.914, 15.476], [9.122, 9.734, 21.365], [8.355, 3.724, 15.773], [7.209, 3.397, 18.785], [5.544, 4.488, 19.272], [7.514, 0.343, 18.739], [4.69, 4.442, 13.177], [9.119, 5.925, 22.905], [0.371, 1.82, 22.475], [5.623, 9.738, 21.369], [7.726, 6.879, 16.32], [5.621, 5.929, 22.901], [5.855, 9.752, 19.313], [4.954, 8.228, 15.623], [3.33, 2.408, 17.322], [7.374, 0.352, 21.077], [5.621, 3.115, 22.849], [9.122, 3.112, 22.857], [2.121, 9.74, 21.366], [2.118, 8.368, 22.838], [0.371, 8.328, 20.885], [7.372, 7.074, 22.474], [0.371, 0.355, 21.079], [9.121, 4.484, 21.382], [7.381, 3.074, 20.896], [5.618, 8.369, 22.844], [6.88, 10.02, 16.992], [3.872, 8.329, 20.886], [1.686, 0.702, 14.267], [2.897, 0.704, 15.853], [2.358, 5.077, 19.092], [9.063, 1.688, 19.216], [9.713, 7.37, 16.197], [0.531, 2.969, 18.266], [7.376, 8.324, 20.888], [3.87, 5.601, 21.089], [2.335, 9.174, 15.957], [3.875, 0.355, 21.082], [5.622, 4.489, 21.38], [2.123, 3.114, 22.849], [1.282, 9.287, 18.601], [9.281, 9.676, 19.142], [0.827, 0.909, 16.677], [0.37, 7.076, 22.471], [5.968, 1.764, 19.068], [4.156, 5.931, 18.623], [9.12, 0.668, 22.895], [9.097, 4.289, 19.282], [7.373, 5.601, 21.088], [2.119, 4.487, 21.378], [3.873, 3.077, 20.892], [3.405, 5.535, 13.272], [9.797, 4.559, 12.464], [9.805, 4.901, 16.343], [6.773, 9.662, 14.145], [1.835, 5.651, 14.995], [0.925, 6.946, 15.26], [7.54, 2.06, 17.117], [8.549, 7.527, 14.137], [8.804, 1.748, 14.938], [8.419, 5.011, 12.834], [1.97, 4.661, 16.306], [2.481, 8.959, 17.592], [3.344, 6.261, 14.722], [5.631, 5.793, 12.854], [7.504, 6.438, 14.783], [2.99, 3.512, 16.258], [9.993, 2.988, 19.401], [0.138, 8.308, 19.098], [4.85, 0.303, 15.255], [6.881, 6.159, 17.374], [7.983, 4.928, 14.307], [1.922, 8.12, 14.818], [5.174, 9.446, 14.489], [3.475, 2.835, 14.951]]}, "structure_after_r2SCAN": {"cell_angstrom": [10.5, 10.5, 28.0], "elements": "O O O O O Si Si O Si Si Si Si O O O O O O Si O O O Si O Si Si O Si Si O O O O O O Si O O O O Si O O O O Si Si Si O O O Si Si Si O O O O O O O Si O O O Si O O Si Si O O Hf Hf O Hf Hf O Hf O O O O O Hf O O O O Hf O O Hf Hf Hf Hf Hf O Hf O O Hf Hf O O O O O O O O Hf O O Hf O Hf O O O O O Hf O O Hf O O O O O Hf O O O O Hf O Hf O O O Hf O Be O O O Be O O O O Be O Be O Be Be Be Be Be O Be O Be Be O", "tags": "111000101010110100111100010011000101110011101011010100111101110001110000212121122211121111122121111122212111222222222221211111122122211121121222111111111111111111111111", "positions_angstrom": [[7.082, 0.709, 9.131], [0.982, 7.967, 9.368], [6.124, 2.772, 14.656], [3.056, 2.138, 5.217], [9.836, 2.84, 7.51], [6.588, 8.017, 8.467], [7.697, 6.998, 10.949], [6.633, 6.939, 7.263], [2.587, 8.236, 9.197], [5.746, 5.693, 6.775], [4.712, 6.696, 15.289], [9.728, 3.36, 5.956], [9.093, 10.151, 10.428], [9.684, 9.382, 15.742], [7.892, 8.933, 8.312], [2.47, 0.863, 11.391], [4.562, 0.267, 6.384], [6.863, 2.815, 7.45], [3.359, 8.183, 12.266], [4.509, 1.851, 12.794], [5.929, 6.468, 14.217], [6.536, 7.219, 9.849], [1.737, 2.535, 6.051], [1.404, 1.349, 7.127], [3.181, 6.99, 6.63], [0.236, 6.563, 9.755], [0.522, 5.616, 8.459], [4.098, 9.515, 7.251], [8.951, 0.589, 11.726], [4.208, 9.614, 12.787], [2.936, 9.624, 8.403], [5.341, 8.984, 8.14], [10.031, 4.957, 6.081], [7.539, 1.438, 11.563], [1.696, 6.51, 6.229], [1.156, 1.81, 11.121], [3.179, 8.424, 10.679], [1.812, 5.099, 13.338], [3.284, 7.019, 8.265], [5.412, 4.876, 8.136], [3.979, 0.59, 11.956], [0.65, 1.665, 9.588], [4.756, 5.725, 16.589], [1.871, 3.975, 6.819], [2.094, 8.256, 13.212], [6.883, 3.196, 5.855], [0.82, 4.719, 12.103], [4.701, 3.054, 13.873], [3.531, 8.483, 6.128], [1.458, 3.341, 11.475], [0.426, 2.668, 5.095], [7.929, 8.863, 13.324], [5.512, 3.273, 8.25], [0.095, 1.511, 8.083], [9.16, 6.787, 10.222], [7.211, 5.769, 11.92], [1.027, 5.893, 10.985], [7.554, 8.371, 11.829], [6.562, 4.777, 5.726], [5.09, 0.47, 10.777], [9.015, 10.111, 13.072], [8.379, 10.281, 8.977], [9.449, 0.382, 7.985], [4.343, 6.039, 6.05], [8.344, 2.953, 5.248], [6.349, 1.398, 10.377], [5.739, 2.804, 9.804], [4.2, 6.769, 12.339], [0.892, 5.282, 6.921], [4.426, 1.811, 6.008], [4.299, 2.592, 7.431], [5.72, 2.302, 5.16], [7.279, 1.918, 22.362], [0.328, 0.8, 18.544], [2.026, 0.775, 22.781], [0.59, 4.96, 17.784], [3.778, 1.925, 22.362], [7.13, 4.678, 17.088], [10.351, 0.504, 14.87], [2.023, 6.029, 22.789], [0.276, 3.178, 20.783], [9.026, 8.468, 22.731], [5.91, 7.149, 18.27], [10.316, 1.407, 12.001], [3.816, 1.593, 18.897], [5.531, 0.775, 22.785], [3.611, 10.413, 17.679], [3.375, 7.819, 17.909], [1.986, 1.246, 19.474], [5.155, 8.874, 17.588], [10.332, 7.119, 18.008], [0.274, 5.704, 20.975], [3.774, 7.179, 22.359], [6.796, 0.974, 15.391], [9.027, 9.836, 21.252], [8.285, 3.78, 15.691], [7.122, 3.478, 18.683], [5.455, 4.582, 19.158], [7.424, 0.424, 18.64], [4.655, 4.505, 13.11], [9.024, 6.027, 22.792], [0.275, 1.921, 22.362], [5.527, 9.84, 21.256], [7.638, 6.955, 16.24], [5.526, 6.031, 22.788], [5.744, 9.858, 19.204], [4.888, 8.318, 15.522], [3.269, 2.5, 17.244], [7.278, 0.453, 20.964], [5.525, 3.217, 22.736], [9.027, 3.213, 22.744], [2.025, 9.842, 21.253], [2.023, 8.47, 22.725], [0.275, 8.43, 20.772], [7.277, 7.176, 22.361], [0.275, 0.457, 20.966], [9.026, 4.586, 21.27], [7.285, 3.176, 20.783], [5.522, 8.471, 22.731], [6.798, 10.082, 16.9], [3.777, 8.431, 20.773], [1.657, 0.8, 14.183], [2.849, 0.795, 15.773], [2.261, 5.158, 19.007], [8.958, 1.798, 19.118], [9.638, 7.439, 16.111], [0.437, 3.042, 18.167], [7.281, 8.425, 20.775], [3.775, 5.703, 20.976], [2.255, 9.259, 15.86], [3.779, 0.457, 20.969], [5.526, 4.591, 21.267], [2.028, 3.216, 22.736], [1.2, 9.39, 18.505], [9.19, 9.778, 19.035], [0.773, 0.996, 16.586], [0.274, 7.178, 22.358], [5.88, 1.858, 18.982], [4.06, 6.015, 18.509], [9.025, 0.77, 22.782], [9.022, 4.393, 19.163], [7.278, 5.703, 20.975], [2.023, 4.589, 21.265], [3.778, 3.178, 20.78], [3.359, 5.587, 13.215], [9.763, 4.586, 12.421], [9.736, 4.974, 16.243], [6.728, 9.709, 14.055], [1.79, 5.727, 14.938], [0.871, 7.011, 15.201], [7.45, 2.114, 17.029], [8.516, 7.571, 14.061], [8.761, 1.804, 14.871], [8.384, 5.051, 12.784], [1.929, 4.746, 16.245], [2.386, 9.045, 17.486], [3.296, 6.34, 14.646], [5.584, 5.847, 12.779], [7.446, 6.501, 14.709], [2.94, 3.593, 16.183], [9.893, 3.083, 19.296], [0.055, 8.406, 18.992], [4.801, 0.385, 15.165], [6.765, 6.226, 17.271], [7.919, 4.994, 14.24], [1.853, 8.191, 14.75], [5.122, 9.524, 14.401], [3.442, 2.923, 14.88]]}, "run_times": ["melt and quench of 2 cells with the learned potential PET-MAD, 64 runs (168 atoms): 2,757 to 4,748 s each on 4 vCPUs (AMD EPYC, Intel Xeon).", "r²SCAN relaxation, 128 runs (168 atoms): 110 to 756 s each on 16 vCPUs (AMD EPYC, Intel Xeon).", "HSE06 single point, 4 runs (168 atoms): 396 to 638 s each on 16 vCPUs (AMD EPYC, Intel Xeon)."]}